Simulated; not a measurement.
{"formula": "Cs2CuHgF6", "space_group": "I4/mmm", "property": "band gap", "method": {"name": "HSE06, without phonons or spin–orbit coupling, but for the values that name the coupling", "program": "dft", "known_error": "In our tests on 44 magnetic insulators of 3d metals, HSE06 missed the measured gap, mostly an edge of absorption, by 0.7 eV on average, and was usually too wide."}, "notes": ["The least direct gap is taken within one spin.", "Excitations within a partly filled d shell can absorb light far below this gap.", "That is with the moments along c, and is only an estimate, since a magnet's band edges may be other states in the two methods.", "Coordinates of k are in the reciprocal axes of the conventional cell.", "The remaining notes are on the crystal's structure and ground state.", "r²SCAN can choose the wrong magnetic order, or give one to a crystal that really has none."], "caution": "The crystal's structure or ground state is in some doubt; see the notes after the results.", "structure": {"cell": {"a": 6.235, "c": 9.099}, "sites": [["Cs", "4d", 0, 0.5, 0.25], ["Cu", "2a", 0, 0, 0], ["Hg", "2b", 0, 0, 0.5], ["F", "4e", 0, 0, 0.2718], ["F", "8h", 0.2162, 0.2162, 0]], "relaxed_in": "r²SCAN", "starting_structure": "a calculated one from the Open Quantum Materials Database"}, "values": {"band_gap_eV": 4.06, "gap_type": "between opposite spins", "valence_top_at": "zone-boundary point k = (0.5, 0.5, 0)", "conduction_bottom_at": "zone-boundary point k = (0.5, 0.5, 0.5)", "least_direct_gap_eV": 4.28, "least_direct_gap_at": "Γ", "band_gap_with_spin_orbit_eV": 4.05, "sizes_of_the_largest_moments_within_atomic_spheres_μB": {"Cu": 0.81}}, "ground_state": {"method": "r²SCAN", "program": "dft", "energy_above_hull_meV_per_atom": 0, "band_gap_eV": 1.67, "band_gap_with_spin_orbit_eV": 1.67, "magnetic_order": "ferromagnetic", "kind_of_order_is_decided_in_this_method": false}, "notes_on_the_results": {"notes": ["The valence top is in the majority spin, and the conduction bottom in the other.", "The gap with spin–orbit coupling is HSE06's, less the 0.01 eV that the coupling takes from the gap in r²SCAN on this structure.", "The remaining notes are on the crystal's structure and ground state.", "The crystal's relaxation began in space group Fm-3m with 10 atoms in the primitive cell, and didn't keep that symmetry.", "The magnetic order is undecided, since the lowest states are too close to rank with confidence."]}, "run_times": {"this_property": ["HSE06 single point with band energies (10 atoms, 75 k-points, bands at 5 k-points, spin-polarised): 28 s on 16 vCPUs (Intel Xeon)."]}}